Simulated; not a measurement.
{"formula": "Sr5As3F", "space_group": "I4/mcm", "property": "refractive index and optical absorption", "method": {"name": "r²SCAN+rVV10 by independent particles, moved to HSE06's gap, without excitons, local fields, phonons or spin–orbit coupling", "program": "dft", "known_error": "In our tests on 54 crystals with direct gaps over 1.2 eV, it missed the refractive index measured below the gap by 3% on average, while Abbe numbers were about a quarter too high, and absorption near the edge was often only half the measured."}, "notes": ["The onsets share the error of HSE06's gap. In our tests on 150 semiconductors to which it gave 1 to 4 eV, HSE06 missed the measured gap by 0.3 eV on average, and was up to about 1 eV too narrow in ionic ones.", "The remaining notes are on the crystal's structure and ground state.", "The gap in r²SCAN+rVV10 is typically 20 to 30% too narrow, by our tests."], "caution": "Some of these results are doubtful; see the notes after them.", "values": {"refractive_index_at_long_wavelengths": 2.76, "electronic_permittivity": 7.64, "refractive_index_at_589_nm": 3.33, "refractive_index_at_589_nm_by_polarisation": {"across c": 3.31, "along c": 3.37}, "birefringence_at_long_wavelengths": 0.066, "birefringence_at_589_nm": 0.059, "abbe_number": null, "onset_of_direct_absorption_at_1_per_μm_eV": 1.66, "onset_above_band_gap_eV": 0.21, "onset_of_direct_absorption_at_10_per_μm_eV": 2.26, "direct_absorption_at_589_nm_per_μm": 7.2, "efficiency_of_an_ideal_solar_cell_0.5_μm_thick_by_direct_absorption_percent": 27.2}, "structure": {"cell": {"a": 8.471, "c": 14.182}, "sites": [["Sr", "4c", 0, 0, 0], ["Sr", "16l", 0.1532, 0.6532, 0.1377], ["As", "4a", 0, 0, 0.25], ["As", "8h", 0.3456, 0.8456, 0], ["F", "4b", 0, 0.5, 0.25]], "relaxed_in": "r²SCAN+rVV10", "starting_structure": "a guess, made by putting other elements into another crystal's structure, and relaxing or resizing it with learned potentials"}, "ground_state": {"method": "r²SCAN+rVV10", "program": "dft", "energy_above_hull_meV_per_atom": 0, "magnetic_order": "none"}, "notes_on_the_results": {"notes": ["Every transition is moved up by 0.17 eV, which makes the least direct gap 1.45 eV, as in HSE06. That is also its band gap.", "The transition across r²SCAN+rVV10's least direct gap, at Γ, is allowed: its Kane energy 2|p|²/m is 2.11 eV, as a mean over polarisations (3.2 across c and 0.00 along c). That is summed over the 2 transitions within about 0.03 eV of the lowest.", "Some polarisation reaches 1 per μm at 1.55 eV, and at 1.93 eV all of them do, a spread of 0.38 eV. By axis, it is first reached at 1.55 eV across c and 1.93 eV along c.", "Up to 8 eV, the mean ε₂, smoothed, has a peak of 13 at 3.5 eV.", "Light of 589 nm lies above the direct gap, so the index there is the real part of a complex one, which we haven't tested and which can change fast with the wavelength. The mean index rises by 0.1845 from 656 to 486 nm, for an Abbe number of 12.6, which doesn't count, since the crystal absorbs at or near those wavelengths.", "Sunlight (AM1.5G) offers 30.9 mA/cm² above the band gap of 1.45 eV, of which a film 500 nm thick on a mirror, with no reflection at its front, absorbs 25.8. With only the radiative loss of a perfect absorber with that gap, a film's efficiency would be 27.2%.", "Spin–orbit coupling, which is left out, narrows the band gap by 0.07 eV, and may move the onsets by as much."]}, "run_times": {"this_property": ["HSE06 single point with band energies (18 atoms, 32 k-points, bands at 2 k-points): 54 s on 16 vCPUs (AMD EPYC).", "r²SCAN+rVV10 single point with independent-particle optics, 2 runs (18 atoms, 32 k-points): 49 s (1 k-point for the optics, 78 empty bands) and 9.8 min (141 empty bands) on 4 vCPUs (AMD EPYC).", "Together these used 57 vCPU-minutes."]}}